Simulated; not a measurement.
{"formula": "PdP3", "space_group": "Im-3", "property": "vacancy", "of": {"defect": "P vacancy", "charge": 0}, "method": {"name": "r²SCAN supercell, relaxed in a fixed cell", "program": "dft", "known_error": "In 25 pure metals the vacancy's energy was 0.3 eV from the measured one on average and up to 1.1 eV off; no alloy or metallic compound was checked, and of magnetic compounds only two oxides, whose O vacancies were 0.3 and 0.9 eV too high."}, "notes": ["It is in a supercell of 64 atoms that repeats every 11.6 Å."], "caution": "Some of these results are doubtful; see the notes after them.", "values": {"formation_energy_with_its_atom_put_in_its_element_eV": 1.45, "the_same_with_no_atom_moved_eV": 1.78, "element_as": "black P (space group Cmce; measured enthalpies usually start from red P or else from white P, which lies higher)", "change_of_net_moment_muB": 0.0}, "structure": {"cell": {"a": 8.181}, "sites": [["Pd", "8c", 0.25, 0.25, 0.25], ["P", "24g", 0, 0.1346, 0.3638]], "relaxed_in": "r²SCAN", "starting_structure": "a calculated one from the Materials Project"}, "ground_state": {"method": "r²SCAN", "program": "dft", "energy_above_hull_meV_per_atom": 81, "magnetic_order": "none"}, "notes_on_the_results": {"notes": ["Relaxing moves the nearest atoms: 2 P by 0.08 to 0.22 Å inwards; 2 Pd by 0.11 Å outwards.", "A learned potential (PET-OMat) gave DFT its first guess, and found no other low minimum by pushing the atoms around this vacancy.", "The crystal lies above a mixture that has elemental P, so P's chemical potential in it may be above the element's, which would raise the energy by as much."]}, "run_times": {"this_property": ["The learned potential PET-OMat, relaxations of a supercell with a vacancy (63 atoms, 1 defect position): 40 s on 16 vCPUs (AMD EPYC).", "r²SCAN relaxation in a fixed cell, 2 runs (16 k-points): 31 s (64 atoms, 4 steps) and 56 s (63 atoms, 5 steps) on 16 vCPUs (AMD EPYC).", "r²SCAN single point, 4 runs (63 atoms): from 27 s (16 k-points) to 2.1 min (5×5×5 k-mesh) on 16 vCPUs (AMD EPYC), summing to 4.2 min.", "r²SCAN single point, 2 runs (16 atoms): 9 s (4×4×4 k-mesh) and 27 s (500 k-points) on 4 vCPUs.", "Together these used 1.7 vCPU-hours.", "Its runs, timed or not, include those on the perfect crystal, but not any shared ones behind its element's energy."]}}